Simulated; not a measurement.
{"formula": "ScRhCuIn", "space_group": "F-43m", "property": "relaxed structure and formation energy", "method": {"name": "r²SCAN", "program": "dft", "known_error": "On alloys and other crystals with few anions or none in our tests, it missed measured formation enthalpies by 0.05 eV per atom and volumes by 1.5% on average. Its competing phases and elements may have used any of our builds. Put on one zero, their energies agreed within 0.13 meV per atom in nine of ten, but about one magnetic run in fifty ended in another state."}, "notes": ["A learned potential took the relaxation's first steps, and DFT finished it. No distortion of lower symmetry was looked for, except any that an order of spins or orbitals brings, so the crystal may be unstable against one.", "The hull is built from a list of measured and predicted phases of these elements, in the same method. Most of those were relaxed by a learned potential and then loosely by DFT, which in a few left the potential's cell as it was.", "In our tests the cohesive energies of 22 transition metals missed by 0.4 eV per atom on average, and a compound carries its elements' errors in proportion.", "The states at the Fermi level are averaged over about 0.1 eV.", "The formation energy is relative to hcp Sc (ferromagnetic in r²SCAN, unlike the real metal; the moments lower that metal by about 40 meV per Sc atom), fcc Rh, fcc Cu and tetragonal In.", "Our list of phases has no other structure of this formula, so none was compared."], "values": {"formation_energy_eV_per_atom": -0.566, "energy_above_hull_meV_per_atom": 88, "cohesive_energy_eV_per_atom": 4.51, "band_gap_eV": 0.0, "states_at_fermi_level_per_eV_per_atom": 0.53, "unenhanced_sommerfeld_coefficient_mJ_per_K2_per_mol_of_atoms": 1.25, "density_g_per_cm3": 8.25, "volume_Å3_per_atom": 16.43, "magnetic_order": "none", "dimensions_of_bonding": 3, "is_polar": false, "nearest_neighbours_Å": {"Rh–In": 2.77, "Sc–Cu": 2.77, "Sc–Rh": 2.77}, "neighbours": {"Sc": "4 Rh at 2.77 Å, 4 Cu at 2.77 Å and 6 In at 3.20 Å", "Rh": "4 In at 2.77 Å, 4 Sc at 2.77 Å and 6 Cu at 3.20 Å", "Cu": "4 Sc at 2.77 Å, 4 In at 2.77 Å and 6 Rh at 3.20 Å", "In": "4 Rh at 2.77 Å, 4 Cu at 2.77 Å and 6 Sc at 3.20 Å"}, "lowest_mixture_of_other_formulas": [{"formula": "ScRh2In", "space_group": "Fm-3m", "share_of_atoms": 0.417, "formation_energy_eV_per_atom": -0.926, "structure_is_from": "the Materials Project"}, {"formula": "ScCu4In", "space_group": "F-43m", "share_of_atoms": 0.375, "formation_energy_eV_per_atom": -0.3, "structure_is_from": "the Materials Project"}, {"formula": "Sc5Rh2In4", "space_group": "Pbam", "share_of_atoms": 0.115, "formation_energy_eV_per_atom": -0.769, "structure_is_from": "the Materials Project"}, {"formula": "Sc3Rh2In4", "space_group": "P-6", "share_of_atoms": 0.094, "formation_energy_eV_per_atom": -0.726, "structure_is_by_analogy": true}], "energy_above_that_mixture_meV_per_atom": 88}, "structure": {"cell": {"a": 6.405}, "sites": [["Sc", "4a", 0, 0, 0], ["Rh", "4c", 0.25, 0.25, 0.25], ["Cu", "4d", 0.75, 0.75, 0.75], ["In", "4b", 0.5, 0.5, 0.5]], "relaxed_in": "r²SCAN", "before_relaxation": {"source": "a calculated one from the Open Quantum Materials Database", "space_group": "F-43m", "cell": {"a": 6.453}, "sites": [["Sc", "4a", 0, 0, 0], ["Rh", "4c", 0.25, 0.25, 0.25], ["Cu", "4d", 0.75, 0.75, 0.75], ["In", "4b", 0.5, 0.5, 0.5]]}}, "notes_on_the_results": {"notes": ["No lower state came from starting with parallel or opposed spins."]}, "run_times": {"relaxation_and_ground_state": ["The learned potential PET-MAD, first guess at the structure, which DFT may not use (4 atoms): 9 s on 4 vCPUs (Intel Xeon).", "r²SCAN single point, 7 runs: from 5 s (4 atoms, 8×8×8 k-mesh, light settings) to 17 s (8 atoms, 256 k-points, spin-polarised, light settings) on 4 vCPUs (AMD EPYC), summing to 65 s.", "r²SCAN relaxation, 2 runs (4 atoms, 4 steps): 8 s (8×8×8 k-mesh) and 18 s (15×15×15 k-mesh) on 4 vCPUs (AMD EPYC).", "r²SCAN single point with band energies (4 atoms, 9×9×9 k-mesh, bands at 132 k-points): 12 s on 4 vCPUs (AMD EPYC).", "Together these used 7.5 vCPU-minutes."]}}